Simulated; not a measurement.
{"formula": "Ba7SeS5", "space_group": "Cmcm", "property": "magnetic ground state among collinear orders", "method": {"name": "r²SCAN+rVV10", "program": "dft", "known_error": "On metals with no moment on V to Ni or in an f shell in our tests, it told rightly whether a magnet has a net moment or is an antiferromagnet in 4 of 7, gave moments to 7 of 18 that have no magnetic order, and made weak magnets' moments several times too large. Its competing phases and elements may have used any of our builds. Put on one zero, their energies agreed within 0.13 meV per atom in nine of ten, but about one magnetic run in fifty ended in another state."}, "notes": ["The moments are spins alone, and a site's is that within a sphere whose radius is about 0.4 of its atom's shortest bond.", "A label such as Ba3 counts that element's sites, in the structure's order."], "caution": "Some of these results are doubtful; see the notes after them.", "values": {"magnetic_order": "antiferromagnetic", "kind_of_order_is_decided_in_this_method": true, "net_moment_μB_per_formula_unit": 0.0, "site_moments_μB": {"Ba3": [0.04, -0.04]}, "list_of_orders": [{"order": "an opposed order", "energy_meV_per_magnetic_atom": -7.5}, {"order": "the ground state's order (spins opposed in all of the Ba3–Ba3 pairs at 4.51 Å)", "energy_meV_per_magnetic_atom": -7.0}, {"order": "parallel spins", "energy_meV_per_magnetic_atom": 0}]}, "structure": {"cell": {"a": 4.511, "b": 14.859, "c": 26.689}, "sites": [["Ba", "4c", 0, 0.4589, 0.25], ["Ba", "8f", 0, 0.088, 0.605], ["Ba", "8f", 0, 0.1794, 0.1763], ["Ba", "8f", 0, 0.3627, 0.5351], ["Se", "4c", 0, 0.7932, 0.25], ["S", "4a", 0, 0, 0], ["S", "8f", 0, 0.2736, 0.0741], ["S", "8f", 0, 0.4548, 0.6436]], "relaxed_in": "r²SCAN+rVV10", "starting_structure": "a calculated one from the Alexandria database"}, "ground_state": {"method": "r²SCAN+rVV10", "program": "dft", "energy_above_hull_meV_per_atom": 50}, "notes_on_the_results": {"notes": ["By their coarse meshes of k-points, the list's energies can be several meV off.", "Spins are parallel out to 3.93 Å, and opposed in all of the Ba3–Ba3 pairs at 4.51 Å and in all at 5.98 Å. Each spin is spread over several atoms or lies between them. The spin density's absolute value adds up to 0.88 μB per formula unit, and the moments within atomic spheres, without their signs, to 0.09. The state that counts as parallel spins has a net moment of 0.95 μB per formula unit. DFT often gives a metal weak moments that the real one lacks, so this one's may not be real.", "This is the lowest state found from 17 collinear starts. The list's distances and energies, per magnetic atom, are from rougher runs with fewer k-points, on the structure relaxed from parallel spins. With the full k-points, and relaxed only where that promised a gain, this state lies 7.2 meV per magnetic atom below parallel spins. Relaxing this order promised next to no gain, so its structure is the one to which the parallel start relaxed. Most of the moment lies outside the spheres of the atoms that count as magnetic, so these energies aren't couplings between those atoms' spins. The list leaves out the starts that lost their opposed spins, or that were compared only on other k-points. With the full k-points, the start that is lowest in the list ends 0.8 meV per magnetic atom above this order, before either is relaxed. The atoms that count as magnetic here are 2/7 of the Ba."]}}